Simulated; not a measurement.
{"material": "amorphous Si₆₄Zn₂₃Zr₁₃ oxide", "family": "silicate glasses and oxynitrides", "design": {"base": "Si", "second": "Zr", "second_percent": 13, "third": "Zn", "third_percent": 23, "fourth": null, "fourth_percent": 0, "nitrogen": 0}, "nominal_atomic_percent": {"O": 63.9, "Si": 23.1, "Zn": 8.3, "Zr": 4.69}, "method": "One cell of this glass, which learned potentials quenched from the melt and DFT then relaxed. One cell's values scatter about the glass's. Springs kept the hot anions from pairing. So fast a quench leaves more disorder than a real glass has, and the composition may really crystallise or unmix. VASP then calculated the cells in r²SCAN+rVV10 at one k-point, without spin. A cell counts as relaxed if no force is over 0.15 eV/Å. A learned potential proposes how the ions follow a strain or a field, and directions in which it slides are pinned. That can leave one cell's modulus a fifth too high. The moduli are Voigt's averages, an upper bound. Neighbours are counted within 1.32 times the cation's usual distance to its three nearest anions, and their means are over the cations. The mean bond length averages each kind of bond's median. The formation energy is from the elements' crystals and molecules, whose runs had their own cutoff and k-meshes, with no correction. The electrons' responses are plain r²SCAN's. The spectrum is of independent electrons on a finer mesh, with the empty bands raised by HSE06's shift. Tauc's line is fitted where α is 30,000 to 200,000 per cm, and no gap is given where it ends well below the cells' lowest transitions. The index is at 633 nm, from ε∞ in a finite field, with that spectrum's dispersion.", "check_against_measurements": {"summary": "Against measurements on dense films and bulk glasses of oxides and oxynitrides, this method's mean error, and its root-mean-square error in a change, were: density 1% low and 5% (45 cases); Young's modulus 18% low and 21% (29 cases); index 1% high and 3% (34 cases); dielectric constant κ 3% low and 37% (76 cases); Tauc gap 13% low and 23% (31 cases, and 1 with no value). Over amorphous materials of all sorts, they were 1% high and 2% for 50 bond lengths, and 1% high and 13% for 53 coordination numbers. No formation energy or thermal conductivity was compared.", "properties": {"density": {"bar": "met", "least_change_taken_as_resolved": "12%"}, "Young's modulus": {"bar": "missed, with an error in a change of 21% (23% among films), against a bar of 11% and 64% for predicting no change", "least_change_taken_as_resolved": "26%"}, "refractive index": {"bar": "missed, with an error in a change of 4.1% among films, against a bar of 3.5% and 19% for predicting no change", "least_change_taken_as_resolved": "7%"}, "dielectric constant κ": {"bar": "missed, with an error in a change of 37% (45% among films), against a bar of 15% and 90% for predicting no change", "least_change_taken_as_resolved": "45%"}, "Tauc gap": {"bar": "missed, with an error in a change of 23%, against a bar of 9% and 39% for predicting no change", "least_change_taken_as_resolved": "26%"}, "mean bond length": {"bar": "missed, with an error in a change of 2.7% among films, against a bar of 2% and 22% for predicting no change", "least_change_taken_as_resolved": "4%"}, "mean coordination number": {"bar": "missed, with an error in a change of 13% (15% among films), against a bar of 10% and 69% for predicting no change", "least_change_taken_as_resolved": "17%"}}}, "atoms_in_the_cell": {"O": 64, "Si": 23, "Zn": 8, "Zr": 5}, "density_g_per_cm3": 3.088, "youngs_modulus_gpa": 69.984, "mean_coordination": 4.25, "mean_bond_length_angstrom": 1.786, "formation_energy_ev_per_atom": -2.81, "static_dielectric_constant": 6.098, "refractive_index": 1.621, "tauc_gap_ev": 5.33, "bulk_modulus_gpa": 45.149, "shear_modulus_gpa": 28.181, "electronic_dielectric_constant": 2.582, "hse06_gap_between_levels_at_gamma_ev": 5.123, "failures": [], "structure_from_the_learned_potential": {"cubic_cell_side_angstrom": 11.283, "positions_angstrom": {"O": [[4.218, 0.036, 3.747], [9.752, 5.009, 9.343], [1.735, 9.84, 4.004], [0.174, 3.749, 10.914], [3.23, 7.268, 2.677], [3.668, 0.769, 0.093], [4.475, 7.112, 0.218], [11.274, 7.504, 7.852], [0.994, 5.881, 9.49], [7.328, 10.766, 1.897], [1.829, 10.865, 1.501], [6.311, 8.139, 10.047], [7.41, 5.119, 7.616], [5.18, 9.838, 6.133], [3.984, 1.312, 6.096], [7.803, 3.365, 10.565], [4.178, 3.286, 10.918], [10.444, 10.571, 11.239], [4.316, 5.12, 1.817], [2.134, 10.617, 7.276], [1.973, 3.268, 4.793], [10.487, 10.66, 8.505], [2.047, 6.247, 0.66], [1.719, 0.994, 3.946], [4.243, 2.005, 8.664], [6.52, 8.176, 1.376], [8.585, 0.685, 9.994], [6.974, 9.487, 7.981], [5.967, 3.001, 7.041], [9.348, 4.144, 1.972], [6.578, 9.164, 3.769], [0.61, 7.859, 2.16], [10.979, 2.605, 3.434], [4.454, 4.187, 4.321], [4.349, 9.956, 8.588], [0.652, 8.131, 10.644], [6.913, 7.275, 6.19], [2.169, 10.476, 10.02], [0.361, 4.952, 6.94], [6.034, 0.519, 7.617], [2.312, 8.268, 8.645], [2.025, 3.046, 9.233], [6.961, 5.932, 11.265], [10.957, 2.187, 8.813], [6.577, 4.165, 2.762], [8.912, 8.909, 2.298], [10.925, 11.015, 3.025], [8.672, 9.357, 9.993], [3.757, 4.686, 8.547], [9.33, 1.523, 1.447], [8.416, 2.297, 3.642], [7.424, 4.048, 5.232], [10.736, 6.144, 0.357], [5.918, 1.676, 1.068], [3.672, 2.398, 2.153], [9.46, 6.353, 6.323], [3.49, 8.399, 5.048], [8.246, 7.273, 8.5], [0.609, 7.005, 5.295], [0.106, 1.776, 6.017], [5.926, 1.987, 4.122], [8.694, 2.887, 7.327], [5.643, 6.44, 3.742], [1.081, 1.335, 11.015]], "Si": [[0.964, 7.526, 9.165], [7.073, 3.105, 3.954], [5.022, 1.727, 7.292], [0.764, 2.242, 4.588], [7.391, 3.684, 6.8], [2.177, 0.178, 0.016], [8.03, 6.557, 7.059], [3.659, 3.324, 9.383], [11.071, 6.473, 6.585], [2.726, 9.857, 8.628], [5.19, 5.018, 3.176], [9.591, 2.704, 2.568], [5.628, 10.254, 7.636], [3.506, 6.437, 1.322], [7.333, 9.162, 2.343], [1.225, 11.013, 2.989], [4.383, 2.087, 0.74], [0.675, 7.163, 0.714], [7.568, 8.586, 9.161], [0.706, 2.528, 10.022], [9.616, 10.695, 9.834], [6.08, 7.29, 0.112], [10.959, 5.185, 10.354]], "Zn": [[7.8, 4.499, 1.016], [5.909, 0.514, 2.778], [7.856, 5.141, 9.677], [7.628, 1.621, 0.189], [8.956, 2.456, 9.256], [0.331, 0.403, 7.449], [10.613, 3.285, 7.105], [1.991, 4.846, 7.954]], "Zr": [[9.549, 10.738, 1.664], [5.559, 7.984, 4.925], [1.757, 7.82, 3.858], [3.395, 10.508, 5.3], [3.727, 2.335, 4.144]]}}, "structure_relaxed_by_dft": {"cubic_cell_side_angstrom": 11.252, "positions_angstrom": {"O": [[4.196, 0.036, 3.734], [9.72, 4.969, 9.309], [1.722, 9.813, 4.01], [0.166, 3.742, 10.907], [3.236, 7.274, 2.662], [3.674, 0.767, 0.095], [4.44, 7.102, 0.199], [11.219, 7.486, 7.834], [0.985, 5.866, 9.468], [7.312, 10.739, 1.867], [1.842, 10.821, 1.509], [6.296, 8.126, 10.015], [7.38, 5.094, 7.596], [5.165, 9.811, 6.117], [3.961, 1.302, 6.084], [7.758, 3.341, 10.534], [4.17, 3.295, 10.893], [10.472, 10.543, 11.205], [4.3, 5.109, 1.803], [2.147, 10.592, 7.258], [1.976, 3.274, 4.792], [10.482, 10.606, 8.474], [2.013, 6.225, 0.672], [1.723, 0.995, 3.945], [4.222, 2.005, 8.647], [6.49, 8.15, 1.373], [8.574, 0.657, 9.976], [6.993, 9.476, 7.964], [5.93, 3.002, 7.005], [9.325, 4.143, 1.957], [6.56, 9.162, 3.76], [0.599, 7.883, 2.151], [10.962, 2.608, 3.417], [4.455, 4.186, 4.314], [4.359, 9.916, 8.574], [0.64, 8.125, 10.611], [6.867, 7.258, 6.188], [2.174, 10.435, 9.998], [0.352, 4.935, 6.93], [6.022, 0.524, 7.599], [2.306, 8.236, 8.609], [2.015, 3.065, 9.216], [6.924, 5.909, 11.229], [10.93, 2.171, 8.799], [6.561, 4.14, 2.738], [8.895, 8.877, 2.281], [10.889, 11.004, 3.027], [8.68, 9.306, 9.997], [3.76, 4.694, 8.512], [9.331, 1.521, 1.414], [8.398, 2.275, 3.607], [7.42, 4.034, 5.206], [10.677, 6.149, 0.35], [5.906, 1.69, 1.083], [3.642, 2.409, 2.149], [9.417, 6.318, 6.297], [3.468, 8.376, 5.04], [8.23, 7.241, 8.485], [0.596, 6.982, 5.285], [0.109, 1.776, 6.006], [5.908, 1.97, 4.118], [8.66, 2.86, 7.305], [5.656, 6.433, 3.7], [1.099, 1.338, 11.002]], "Si": [[0.951, 7.51, 9.137], [7.059, 3.085, 3.933], [4.999, 1.723, 7.276], [0.767, 2.248, 4.58], [7.364, 3.665, 6.773], [2.185, 0.17, 0.023], [7.994, 6.535, 7.041], [3.651, 3.337, 9.359], [11.024, 6.451, 6.57], [2.734, 9.821, 8.607], [5.186, 5.007, 3.155], [9.578, 2.697, 2.544], [5.634, 10.223, 7.614], [3.483, 6.424, 1.312], [7.312, 9.136, 2.33], [1.222, 10.982, 2.988], [4.372, 2.094, 0.743], [0.652, 7.163, 0.715], [7.567, 8.563, 9.146], [0.708, 2.526, 10.01], [9.621, 10.646, 9.811], [6.047, 7.273, 0.104], [10.919, 5.172, 10.331]], "Zn": [[7.76, 4.482, 1.01], [5.883, 0.484, 2.772], [7.824, 5.126, 9.652], [7.603, 1.588, 0.194], [8.933, 2.438, 9.244], [0.34, 0.406, 7.429], [10.57, 3.28, 7.1], [1.986, 4.842, 7.927]], "Zr": [[9.537, 10.702, 1.643], [5.533, 7.963, 4.902], [1.751, 7.792, 3.85], [3.373, 10.485, 5.297], [3.721, 2.332, 4.134]]}}, "run_times": ["melt and quench on the learned potential PET-MAD-S 1.6 (with VASP's single points, to correct its pressure), 6 runs (99 to 100 atoms): 3,002 to 3,280 s each on 4 vCPUs (Intel Xeon).", "r²SCAN+rVV10 relaxation in VASP, 6 runs (99 to 100 atoms): 469 to 2,250 s each on 16 vCPUs (AMD EPYC, Intel Xeon).", "r²SCAN response to a field in VASP, 4 runs (99 to 100 atoms): 1,294 to 2,435 s each on 16 vCPUs (AMD EPYC).", "r²SCAN response to a field in VASP (again, by damped steps, as the Born charges had missed their sum rule) (100 atoms): 3,309 s on 16 vCPUs (AMD EPYC).", "r²SCAN+rVV10 force constants in VASP, 4 runs (99 to 100 atoms): 904 to 1,300 s each on 16 vCPUs (Intel Xeon).", "r²SCAN+rVV10 elastic constants in VASP, 6 runs (99 to 100 atoms): 1,569 to 3,018 s each on 16 vCPUs (AMD EPYC, Intel Xeon).", "HSE06 levels in VASP, 4 runs (99 to 100 atoms): 200 to 305 s each on 16 vCPUs (AMD EPYC, Intel Xeon).", "r²SCAN optical spectrum in VASP, 4 runs (99 to 100 atoms): 519 to 881 s each on 16 vCPUs (AMD EPYC)."]}